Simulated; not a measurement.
{"material": "Lu₃Si₅ on InAlP₂(001)", "family": "semiconductors under one contact", "design": {"semiconductor": "InAlP2", "face": "(001)", "contact": "Lu3Si5"}, "name": "Lu₃Si₅ on InAlP₂(001)", "semiconductor": "InAlP2", "semiconductor_face": "(001)", "contact": "Lu3Si5", "contact_structure": "AlB₂ type with ordered vacancies", "contact_space_group": "P-62m", "spin": "none, so any magnetic order is left out", "terminating_element": null, "segregated_element": null, "method": "Periodic cells of alternating semiconductor and contact, each with two interfaces and its own orientation of the contact, which takes the strain. The learned potential PET-MAD chose each cell's endings and arrangement. Our DFT code then relaxed all but the semiconductor's middle in r²SCAN (PAW, 480 eV). A barrier joins r²SCAN's Fermi level to the bulk's HSE06 band edges through the electrostatic potential in that middle, with spin–orbit coupling in the valence edge. It and the interface energy are means of the cell's two interfaces. The interface energy is against the bulk semiconductor and the strained contact, whose strain energy is the learned potential's, at the chemical potentials given, which are in the middle of any range that is left free, and against the pure element for any added atoms. That with no reservoir has each cell at the potentials that favour it least, of those that the two crystals allow with the difference between the two mixed elements held as given. A relaxation has settled once its forces are under 0.12 eV/Å and the next step promises under 0.03 eV, or once they are under 0.35 eV/Å and two steps have gained under 0.03 eV.", "check_against_measurements": {"summary": "The calculated electron barriers were compared with 84 published values, for cleanly laid metals and a few silicides on 16 semiconductors, and their difference between two semiconductors under one contact was 0.42 eV off (root mean square), or 0.38 eV without two partly finished cases. Diamond, SiC, GaN and ZnO were then set aside, as their barriers had been 0.6 to 1.2 eV off in separate checks of changing the contact, and on the other eleven it was 0.30 eV off, against 0.58 eV for predicting none, with barriers that were 0.16 eV too low on average, and nearly 0.4 eV on ZnS, ZnTe and CdTe. The difference between two contacts on one III–V crystal was worse than predicting none, and so was that between two nitrides or other such compounds on Si or Ge. On Ge, counting a later comparison, six of the seven contacts that were calculated under 0.35 eV measure 0.49 to 0.60. The ordered alloys, InAs, GaSb, AlSb, AlP, BP, BAs, BeTe, CdSe, the polar faces of CdS, compound contacts on any of these but Si and Ge, hole barriers, interface energies and the effect of changing the face are unchecked.", "properties": {"electron barrier": {"bar": "missed, with an error in a change of 0.42 eV, against a bar of 0.40 and 1.50 for predicting no change, once two partly finished cases are counted", "least_change_taken_as_resolved": "0.45 eV"}}, "failed": {"a barrier's change between two contacts on one III–V crystal": "an error in a change of 0.22 eV, against a bar of 0.40 and 0.17 for predicting no change", "a barrier's change between two nitrides or other such compounds on Si or Ge": "an error in a change of 0.36 eV, against a bar of 0.40 and 0.26 for predicting no change"}}, "known_limit": "Where our DFT code holds a lanthanide's 4f shell in the core, it uses pslibrary's PAW files with an added f projector. That projector was set by agreement with VASP, so a repeat in VASP isn't wholly independent.", "notes": ["with one cell, the barrier is that of the arrangement found, and another search could give a different one", "the 4f electrons of Lu are held in the core, as for a trivalent atom", "every interface is clean and at 0 K; the search lets the outer 3 to 4 Å of each crystal mix, which for a reactive metal can take up most or all of the contact, as that may be only 11 Å thick", "the search is short and can miss the lowest arrangement, and the barriers have no image lowering or band bending", "the k-mesh is shifted to leave out the zone's centre, so states at a band's very edge aren't sampled; a negative barrier means that the Fermi level lies in the band, and its size is rough", "VASP supplied the band edges' small steps from the k-mesh to the true extrema, and the spin–orbit shift", "the two mixed elements' chemical potentials differ as the energies of formation of InP and AlP do, or as nearly as the contact allows", "InAlP₂ is an ordered crystal, which stands for the alloy with equal parts"], "caution": "Some of these results are doubtful; see the notes after them.", "electron_barrier_eV": 0.85, "hole_barrier_eV": 1.39, "hse06_band_gap_eV": 2.23, "interface_energy_J_per_m2": 0.36, "interface_energy_with_no_reservoir_J_per_m2": 0.85, "values_are": "means over the cells", "cells_without_a_result": 0, "barrier_standard_error_eV": 0.16, "barrier_standard_error_is": "from the difference between a cell's two interfaces", "chemical_potentials_against_the_elements_eV": {"In": -0.36, "Al": -1.1, "P": -0.36, "Lu": -0.87, "Si": -0.52}, "cells": [{"contact_face": "(10-10)", "contact_strains_percent": [-1.2, -6.6], "area_angstrom2": 96.6, "formula": "Al24In24Lu38P55Si57", "electron_barrier_eV": 0.85, "hole_barrier_eV": 1.39, "interface_energy_J_per_m2": 0.36, "rough_electron_barriers_at_the_semiconductors_upper_and_lower_faces_from_the_field_in_its_middle_eV": [0.68, 1.01], "k_mesh": [4, 2, 1], "largest_force_eV_per_angstrom": 0.085, "relaxation_settled": true, "thickest_mixed_layer_angstrom": 1.4, "contact_atoms": 95, "contact_atoms_over_3.6_angstrom_from_the_semiconductors": 65, "structure_from_the_learned_potential": {"lattice_angstrom": [[8.024, 0.0, 0.0], [0.0, 12.035, 0.0], [-4.017, 5.691, 41.969]], "species": ["Si", "Si", "Si", "Si", "Lu", "Lu", "Si", "Si", "Si", "Si", "Lu", "Lu", "Si", "Si", "Si", "Si", "Si", "Lu", "Lu", "Lu", "Lu", "P", "P", "P", "In", "P", "Si", "P", "Lu", "Lu", "P", "In", "In", "In", "In", "In", "P", "P", "P", "P", "P", "P", "Al", "Al", "Al", "Al", "Al", "Al", "P", "P", "P", "P", "P", "P", "In", "In", "In", "In", "In", "In", "P", "P", "P", "P", "P", "P", "Al", "Al", "Al", "Al", "Al", "Al", "P", "P", "P", "P", "P", "P", "In", "In", "In", "In", "In", "In", "P", "P", "P", "P", "P", "P", "Al", "Al", "Al", "Al", "Al", "Al", "P", "P", "P", "P", "P", "P", "In", "In", "In", "In", "In", "In", "P", "P", "P", "P", "P", "P", "Al", "Al", "Al", "Al", "Al", "Al", "P", "P", "P", "P", "P", "P", "P", "Si", "Si", "Lu", "Lu", "Lu", "Lu", "Si", "Si", "Si", "Si", "Si", "Si", "Si", "Si", "Si", "Lu", "Lu", "Lu", "Lu", "Lu", "Lu", "Lu", "Lu", "Si", "Si", "Si", "Si", "Si", "Si", "Si", "Si", "Lu", "Lu", "Lu", "Lu", "Si", "Si", "Si", "Si", "Si", "Si", "Si", "Si", "Si", "Si", "Si", "Si", "Lu", "Lu", "Lu", "Lu", "Lu", "Lu", "Lu", "Lu", "Si", "Si", "Si", "Si", "Si", "Si", "Si", "Si", "Lu", "Lu", "Lu", "Lu", "Si", "Si", "Si", "Si"], "cartesian_positions_angstrom": [[2.009, 6.793, -17.163], [6.02, 0.341, -16.346], [2.009, 0.286, -16.283], [6.02, 6.151, -15.646], [-0.001, 8.043, -15.522], [4.02, 8.043, -15.521], [2.009, 3.965, -15.427], [6.022, 10.112, -15.333], [6.021, 3.909, -15.375], [2.011, 10.132, -15.165], [8.026, 1.876, -15.281], [4.012, 1.878, -15.282], [2.009, 6.223, -14.888], [6.01, 0.381, -13.87], [2.002, 0.466, -13.754], [2.011, 2.839, -13.425], [6.025, 2.765, -13.342], [7.962, 5.045, -13.426], [4.084, 5.045, -13.425], [8.005, 10.589, -13.063], [4.025, 10.584, -13.06], [4.216, 7.787, -12.838], [7.834, 7.79, -12.839], [2.013, 12.052, -11.423], [2.014, 8.01, -11.55], [2.019, 4.124, -11.564], [6.025, 8.106, -11.516], [6.028, 0.14, -11.303], [0.132, 1.981, -11.464], [3.897, 1.975, -11.471], [6.03, 4.058, -11.406], [6.026, 10.078, -9.803], [6.012, 6.154, -9.796], [2.016, 10.062, -9.731], [2.0, 6.047, -9.664], [6.02, 1.956, -9.152], [0.334, 2.023, -8.461], [3.682, 2.021, -8.461], [4.039, 10.065, -8.228], [8.012, 10.065, -8.23], [4.046, 5.979, -8.206], [7.981, 5.979, -8.205], [0.042, 0.085, -7.017], [3.984, 0.084, -7.016], [0.027, 3.938, -7.0], [3.99, 3.938, -7.002], [8.023, 8.025, -6.965], [4.018, 8.024, -6.964], [6.025, 0.033, -5.736], [6.02, 3.974, -5.718], [6.021, 8.027, -5.682], [2.012, 0.006, -5.687], [2.009, 4.006, -5.682], [2.009, 8.026, -5.69], [6.018, 10.03, -4.14], [6.018, 2.006, -4.14], [6.018, 6.018, -4.14], [2.006, 10.03, -4.14], [2.006, 2.006, -4.14], [2.006, 6.018, -4.14], [0.0, 10.03, -2.588], [0.0, 2.006, -2.588], [0.0, 6.018, -2.588], [4.012, 10.03, -2.588], [4.012, 2.006, -2.588], [4.012, 6.018, -2.588], [0.0, 0.0, -1.294], [0.0, 4.012, -1.294], [0.0, 8.024, -1.294], [4.012, 12.035, -1.294], [4.012, 4.012, -1.294], [4.012, 8.024, -1.294], [6.018, 0.0, 0.0], [6.018, 4.012, 0.0], [6.018, 8.024, 0.0], [2.006, 0.0, 0.0], [2.006, 4.012, 0.0], [2.006, 8.024, 0.0], [6.018, 10.03, 1.552], [6.018, 2.006, 1.552], [6.018, 6.018, 1.552], [2.006, 10.03, 1.552], [2.006, 2.006, 1.552], [2.006, 6.018, 1.552], [0.0, 10.03, 3.104], [0.0, 2.006, 3.104], [0.0, 6.018, 3.104], [4.012, 10.03, 3.104], [4.012, 2.006, 3.104], [4.012, 6.018, 3.104], [0.0, 0.0, 4.398], [0.0, 4.012, 4.398], [0.0, 8.024, 4.398], [4.012, 12.035, 4.398], [4.012, 4.012, 4.398], [4.012, 8.024, 4.398], [6.018, -0.057, 5.715], [6.018, 4.008, 5.704], [6.018, 8.019, 5.708], [2.006, 0.007, 5.681], [2.006, 4.044, 5.717], [2.006, 8.019, 5.692], [6.011, 1.975, 7.202], [2.0, 2.011, 7.212], [2.003, 10.039, 7.207], [6.013, 6.017, 7.246], [2.001, 6.054, 7.276], [6.015, 9.987, 7.312], [4.009, 1.971, 8.758], [8.015, 1.971, 8.757], [0.06, 9.979, 8.831], [3.947, 9.98, 8.83], [8.007, 6.038, 8.844], [4.02, 6.038, 8.845], [4.001, 3.963, 10.018], [-0.001, 3.963, 10.019], [8.017, -0.007, 10.064], [4.008, -0.007, 10.066], [7.944, 8.006, 10.228], [4.076, 8.007, 10.227], [6.011, 8.814, 11.299], [6.012, 3.995, 11.381], [2.001, 3.831, 11.394], [2.001, 11.972, 11.446], [6.015, 0.115, 11.484], [3.112, 7.687, 12.358], [0.885, 7.684, 12.36], [6.021, 2.101, 12.792], [2.011, 1.905, 12.816], [7.992, 10.434, 12.952], [4.03, 10.433, 12.955], [3.965, 4.795, 13.132], [0.04, 4.79, 13.133], [6.016, 7.932, 13.311], [6.015, 11.95, 14.475], [2.003, 11.917, 14.597], [6.015, 5.956, 14.71], [2.001, 5.897, 14.846], [6.014, 3.643, 14.88], [6.012, 9.645, 14.939], [1.999, 9.648, 14.953], [2.003, 3.613, 14.908], [8.013, 1.761, 15.038], [4.015, 1.761, 15.039], [3.939, 7.778, 15.209], [0.063, 7.778, 15.21], [3.992, 10.774, 16.754], [4.013, 4.76, 16.789], [8.035, 10.774, 16.756], [8.014, 4.76, 16.789], [6.013, 0.644, 16.81], [6.013, 6.737, 16.918], [2.001, 0.666, 16.858], [2.001, 6.696, 17.033], [6.015, 2.92, 17.237], [6.016, 9.006, 17.365], [2.004, 2.937, 17.238], [2.005, 8.995, 17.366], [3.982, 1.56, 18.771], [4.012, 7.58, 18.83], [8.044, 1.561, 18.77], [8.014, 7.581, 18.83], [6.015, 11.279, 18.767], [6.016, 5.309, 18.817], [2.004, 11.267, 18.81], [2.004, 5.149, 18.837], [6.012, 3.077, 19.948], [6.014, 8.964, 20.215], [2.003, 2.91, 20.288], [2.003, 8.97, 20.275], [6.015, 0.804, 20.598], [6.013, 6.688, 20.743], [2.001, 0.639, 20.822], [2.001, 6.673, 20.703], [4.007, 4.738, 20.851], [4.031, 10.772, 20.802], [8.02, 4.737, 20.85], [7.996, 10.772, 20.8], [4.038, 1.676, 22.621], [3.976, 7.739, 22.492], [7.991, 1.676, 22.624], [8.053, 7.738, 22.494], [6.013, 3.61, 22.472], [6.015, 9.54, 22.599], [2.002, 3.618, 22.599], [2.003, 9.724, 22.636], [6.016, 5.9, 23.081], [6.016, 11.768, 22.645], [2.005, 5.904, 23.045], [2.003, 12.0, 23.293], [3.979, 4.546, 24.551], [3.995, 10.521, 24.621], [8.05, 4.548, 24.55], [8.034, 10.52, 24.62], [6.017, 2.694, 24.653], [6.015, 8.258, 24.6], [2.004, 2.31, 24.591], [2.004, 8.283, 24.577]]}, "structure_relaxed_in_r2scan": {"lattice_angstrom": [[8.024, 0.0, 0.0], [0.0, 12.035, 0.0], [-4.015, 5.771, 42.021]], "species": ["Si", "Si", "Si", "Si", "Lu", "Lu", "Si", "Si", "Si", "Si", "Lu", "Lu", "Si", "Si", "Si", "Si", "Si", "Lu", "Lu", "Lu", "Lu", "P", "P", "P", "In", "P", "Si", "P", "Lu", "Lu", "P", "In", "In", "In", "In", "In", "P", "P", "P", "P", "P", "P", "Al", "Al", "Al", "Al", "Al", "Al", "P", "P", "P", "P", "P", "P", "In", "In", "In", "In", "In", "In", "P", "P", "P", "P", "P", "P", "Al", "Al", "Al", "Al", "Al", "Al", "P", "P", "P", "P", "P", "P", "In", "In", "In", "In", "In", "In", "P", "P", "P", "P", "P", "P", "Al", "Al", "Al", "Al", "Al", "Al", "P", "P", "P", "P", "P", "P", "In", "In", "In", "In", "In", "In", "P", "P", "P", "P", "P", "P", "Al", "Al", "Al", "Al", "Al", "Al", "P", "P", "P", "P", "P", "P", "P", "Si", "Si", "Lu", "Lu", "Lu", "Lu", "Si", "Si", "Si", "Si", "Si", "Si", "Si", "Si", "Si", "Lu", "Lu", "Lu", "Lu", "Lu", "Lu", "Lu", "Lu", "Si", "Si", "Si", "Si", "Si", "Si", "Si", "Si", "Lu", "Lu", "Lu", "Lu", "Si", "Si", "Si", "Si", "Si", "Si", "Si", "Si", "Si", "Si", "Si", "Si", "Lu", "Lu", "Lu", "Lu", "Lu", "Lu", "Lu", "Lu", "Si", "Si", "Si", "Si", "Si", "Si", "Si", "Si", "Lu", "Lu", "Lu", "Lu", "Si", "Si", "Si", "Si"], "cartesian_positions_angstrom": [[2.008, 6.791, -17.233], [6.019, 0.334, -16.447], [2.008, 0.313, -16.432], [6.02, 6.087, -15.465], [-0.026, 8.023, -15.572], [4.041, 8.024, -15.572], [2.007, 3.897, -15.42], [6.02, 10.145, -15.268], [6.019, 3.814, -15.415], [2.008, 10.142, -15.182], [8.023, 1.839, -15.286], [4.016, 1.839, -15.286], [2.008, 6.171, -14.956], [6.019, 0.352, -13.888], [2.008, 0.389, -13.823], [2.008, 2.768, -13.432], [6.02, 2.745, -13.361], [7.977, 4.968, -13.43], [4.062, 4.967, -13.431], [8.021, 10.527, -13.048], [4.018, 10.526, -13.048], [4.201, 7.748, -12.849], [7.84, 7.751, -12.849], [2.006, 12.021, -11.468], [2.009, 7.921, -11.537], [2.007, 4.028, -11.524], [6.02, 8.036, -11.528], [6.019, 0.128, -11.36], [0.122, 1.933, -11.478], [3.893, 1.932, -11.478], [6.019, 4.06, -11.359], [6.019, 10.058, -9.843], [6.019, 6.115, -9.75], [2.007, 10.022, -9.77], [2.006, 5.947, -9.67], [6.019, 2.142, -9.19], [0.341, 2.037, -8.459], [3.672, 2.037, -8.46], [4.033, 10.075, -8.259], [8.005, 10.075, -8.259], [4.036, 5.993, -8.181], [8.001, 5.993, -8.181], [0.023, 0.096, -7.034], [3.991, 0.096, -7.034], [0.025, 3.94, -6.995], [3.988, 3.94, -6.995], [8.026, 8.041, -6.969], [4.011, 8.041, -6.969], [6.018, 0.028, -5.728], [6.018, 3.98, -5.704], [6.018, 8.033, -5.682], [2.007, 0.008, -5.695], [2.007, 4.007, -5.67], [2.007, 8.036, -5.681], [6.018, 10.03, -4.14], [6.018, 2.006, -4.14], [6.018, 6.018, -4.14], [2.006, 10.03, -4.14], [2.006, 2.006, -4.14], [2.006, 6.018, -4.14], [0.0, 10.03, -2.588], [0.0, 2.006, -2.588], [0.0, 6.018, -2.588], [4.012, 10.03, -2.588], [4.012, 2.006, -2.588], [4.012, 6.018, -2.588], [0.0, 0.0, -1.294], [0.0, 4.012, -1.294], [0.0, 8.024, -1.294], [4.012, 12.035, -1.294], [4.012, 4.012, -1.294], [4.012, 8.024, -1.294], [6.018, 0.0, 0.0], [6.018, 4.012, 0.0], [6.018, 8.024, 0.0], [2.006, 0.0, 0.0], [2.006, 4.012, 0.0], [2.006, 8.024, 0.0], [6.018, 10.03, 1.552], [6.018, 2.006, 1.552], [6.018, 6.018, 1.552], [2.006, 10.03, 1.552], [2.006, 2.006, 1.552], [2.006, 6.018, 1.552], [0.0, 10.03, 3.104], [0.0, 2.006, 3.104], [0.0, 6.018, 3.104], [4.012, 10.03, 3.104], [4.012, 2.006, 3.104], [4.012, 6.018, 3.104], [0.0, 0.0, 4.398], [0.0, 4.012, 4.398], [0.0, 8.024, 4.398], [4.012, 12.035, 4.398], [4.012, 4.012, 4.398], [4.012, 8.024, 4.398], [6.018, -0.057, 5.711], [6.018, 4.008, 5.704], [6.018, 8.012, 5.707], [2.006, -0.007, 5.682], [2.006, 4.03, 5.708], [2.006, 8.01, 5.692], [6.017, 1.972, 7.21], [2.006, 1.999, 7.216], [2.006, 10.022, 7.222], [6.017, 6.013, 7.265], [2.006, 6.034, 7.279], [6.017, 9.979, 7.312], [4.012, 1.952, 8.75], [8.023, 1.952, 8.75], [0.054, 9.958, 8.83], [3.957, 9.958, 8.83], [8.017, 6.019, 8.851], [4.017, 6.019, 8.851], [4.015, 3.939, 10.022], [-0.004, 3.939, 10.022], [8.028, -0.03, 10.067], [4.006, -0.03, 10.067], [7.982, 7.99, 10.243], [4.052, 7.99, 10.243], [6.017, 8.745, 11.306], [6.017, 3.895, 11.399], [2.005, 3.776, 11.388], [2.005, 11.939, 11.447], [6.017, 0.089, 11.45], [3.111, 7.647, 12.38], [0.899, 7.647, 12.38], [6.016, 2.013, 12.812], [2.002, 1.886, 12.809], [7.97, 10.4, 12.953], [4.064, 10.4, 12.953], [3.961, 4.795, 13.11], [0.05, 4.795, 13.111], [6.017, 8.006, 13.36], [6.017, 11.93, 14.543], [2.005, 11.927, 14.55], [6.017, 5.977, 14.669], [2.005, 5.907, 14.824], [6.017, 3.654, 14.874], [6.017, 9.67, 14.98], [2.005, 9.679, 15.006], [2.005, 3.634, 14.865], [8.019, 1.787, 15.031], [4.015, 1.787, 15.031], [3.933, 7.807, 15.181], [0.078, 7.806, 15.181], [4.012, 10.811, 16.722], [4.023, 4.794, 16.722], [8.022, 10.811, 16.722], [8.01, 4.794, 16.722], [6.017, 0.702, 16.812], [6.017, 6.765, 16.888], [2.005, 0.689, 16.808], [2.005, 6.731, 16.989], [6.017, 2.955, 17.253], [6.016, 9.02, 17.38], [2.005, 2.953, 17.198], [2.005, 9.042, 17.424], [3.974, 1.554, 18.743], [4.003, 7.551, 18.809], [8.06, 1.554, 18.743], [8.03, 7.551, 18.808], [6.017, 11.329, 18.746], [6.017, 5.338, 18.77], [2.005, 11.348, 18.795], [2.005, 5.195, 18.787], [6.016, 3.094, 19.898], [6.016, 8.977, 20.149], [2.005, 2.9, 20.26], [2.005, 8.953, 20.382], [6.017, 0.83, 20.59], [6.017, 6.716, 20.716], [2.005, 0.611, 20.885], [2.005, 6.656, 20.684], [4.021, 4.754, 20.868], [4.063, 10.786, 20.791], [8.012, 4.754, 20.868], [7.97, 10.786, 20.79], [4.008, 1.652, 22.667], [3.942, 7.786, 22.444], [8.025, 1.652, 22.668], [8.092, 7.785, 22.445], [6.016, 3.601, 22.467], [6.017, 9.528, 22.553], [2.005, 3.647, 22.555], [2.005, 10.006, 22.686], [6.016, 5.911, 23.007], [6.016, 11.761, 22.64], [2.005, 5.921, 23.015], [2.005, 12.346, 24.181], [3.998, 4.6, 24.512], [4.06, 10.541, 24.665], [8.035, 4.599, 24.512], [7.973, 10.542, 24.665], [6.016, 2.76, 24.668], [6.017, 8.34, 24.597], [2.005, 2.614, 24.653], [2.005, 8.381, 24.522]]}}], "notes_on_the_results": {"notes": ["in cell 1 the two interfaces together are rich in the semiconductor's anions, as the search could choose among a face's endings and add atoms; a real contact with fewer to draw on could have another barrier", "the search could add or remove atoms at the chemical potentials given, as if from a reservoir, and the interface energy includes what that gained; had the two crystals been their only source, with pure elements left over or the alloy's proportions shifted, the same cells would give 0.85 J/m², or less if those elements reacted in turn", "along (001) this ordered alloy is a stack of pure planes, and the search tried only three of each face's four endings, so which parent compound's layer meets the contact, and a surplus of up to a plane, may come from that limit or from only a slight preference"]}, "run_times": ["structure search with the learned potential PET-MAD (198 atoms): 1,509 s on 16 vCPUs (Intel Xeon).", "r²SCAN relaxation in our DFT code (198 atoms): 2,410 s on 16 vCPUs (AMD EPYC).", "r²SCAN single point in our DFT code (198 atoms): 1,215 s on 16 vCPUs (AMD EPYC)."]}